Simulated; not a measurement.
{"formula": "La6RhIr2Pd", "space_group": "R3", "property": "optical response and colour of a metal", "method": {"name": "r²SCAN", "program": "dft", "known_error": "In our tests on 21 metals, its reflectance near 633 nm missed the measured one by 4 percentage points in the median, but by 19 to 28 in copper, TiN and AuAl₂, and in an earlier test by 38 in VN."}, "notes": ["The spectrum is that of independent particles, without local fields or spin–orbit coupling. The free electrons' damping isn't calculated, but taken as 0.1 eV. The transitions between bands are smeared by 0.1 eV, and their lifetimes, which would smooth peaks and dips, are left out.", "A reflectance is a flat surface's at normal incidence, and the colour is that of its mirror reflection in daylight. They and ε are means over polarisations. The film is free-standing and has that mean ε, and the sunlight is AM1.5G. The sphere is far smaller than the wavelength, and a value for a range is a mean over photon energy. The dip is the lowest clear local minimum from 390 to 750 nm, and its place is only rough.", "r²SCAN misplaces the f levels of La, so the transitions from or to them are unreliable.", "The lowest plasmon is taken as the first energy at which ε₁ rises through zero with an ε₂ under 2, or under 5 if that zero is sharp. The strongest peak of energy loss can lie far higher. Over 8 eV ε₁ often grazes zero, so the plasmon can be many eV wide, and another zero could have counted. Its energy hasn't been tested against measurement."], "values": {"unscreened_plasma_energy_of_free_electrons_eV": 2.28, "polarisation_of_plasmon_and_onset": "none, as they are those of the mean ε", "lowest_plasmon_eV": 10.59, "interband_onset_eV": null, "reflectance_percent": {"450 nm": 44, "550 nm": 44, "633 nm": 43, "650 nm": 45}, "permittivity_at_633_nm": {"ε1": 2.4, "ε2": 13}, "dip_in_reflectance": {"wavelength_nm": 610, "reflectance_percent": 43}, "interband_ε2": {"0.5 eV": 50, "0.75 eV": 37, "1 eV": 33, "1.25 eV": 28, "1.5 eV": 22, "2 eV": 13, "3 eV": 15, "5 eV": 7.7}, "colour_CIELAB": {"L*": 72, "a*": -1, "b*": -1, "C*": 1}, "sunlight_absorbed_by_an_opaque_piece_percent": 48, "daylight_through_a_10_nm_film_percent": 31, "width_of_hyperbolic_range_eV": 0.0, "absorption_of_a_small_sphere_in_water_um2_per_um3": {"400 to 700 nm": 15, "700 to 1350 nm": 6.3}, "mean_interband_ε2_from_800_to_2500_nm": 33}, "structure": {"cell": {"a": 7.241, "c": 20.041}, "sites": [["La", "9b", 0.0007, 0.6552, 0], ["La", "9b", 0.0085, 0.3378, 0.5031], ["Rh", "3a", 0, 0, 0.5862], ["Ir", "3a", 0, 0, 0.2483], ["Ir", "3a", 0, 0, 0.7513], ["Pd", "3a", 0, 0, 0.0866]], "relaxed_in": "r²SCAN", "starting_structure": "a calculated one from the Alexandria database"}, "ground_state": {"method": "r²SCAN", "program": "dft", "energy_above_hull_meV_per_atom": 42, "magnetic_order": "none"}, "notes_on_the_results": {"notes": ["The free electrons' plasma energy is 2.28 eV (2.2 across c and 2.4 along c). The mean ε₁ first rises through zero at 0.60 eV, but with an ε₂ of 46 that is too damped to count as a plasmon. The lowest zero that is sharp, or has little loss, is the plasmon at 10.59 eV.", "The mean ε₂ of the transitions between bands is already over 1 at 0.3 eV, the lowest energy that is looked at, so no onset is given. A clear window, in which it stays under 1 just above the plasmon, is looked for only where the plasmon lies under 5 eV.", "At 633 nm, depending on the polarisation, it reflects 41% across c and 49% along c, a contrast of 8 points.", "The absorption of a small sphere of it in water has no strong, clear peak between 0.5 and 5 eV, but rises to 70 μm² per μm³ by 5 eV. The sphere's plasmon needs ε₁ near −3.5 and a small ε₂.", "From 2.51 eV to 3.39 eV, ε₁ is negative for one polarisation and positive for another, and that is the widest of several such stretches. But to count as hyperbolic it has to be larger in size than ε₂ in both, and no such range is 0.05 eV wide. Within that stretch it comes nearest at 3.11 eV, where ε is 4.2 + 16i across c and −3.7 + 14i along c."]}, "run_times": {"this_property": ["r²SCAN single point with independent-particle optics (10 atoms, 6×6×6 k-mesh, 243 bands, k·p interpolation between the k-points): 5.2 min on 4 vCPUs (AMD EPYC)."]}}